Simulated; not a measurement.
{"formula": "Cs2TeI6", "space_group": "Fm-3m", "property": "refractive index and optical absorption", "method": {"name": "r²SCAN+rVV10 by independent particles, moved to HSE06's gap, without excitons, local fields, phonons or spin–orbit coupling", "program": "dft", "known_error": "In our tests on 54 crystals with direct gaps over 1.2 eV, it missed the refractive index measured below the gap by 3% on average, while Abbe numbers were about a quarter too high, and absorption near the edge was often only half the measured."}, "notes": ["The onsets share the error of HSE06's gap. In our tests on 150 semiconductors to which it gave 1 to 4 eV, HSE06 missed the measured gap by 0.3 eV on average, and was up to about 1 eV too narrow in ionic ones.", "The remaining notes are on the crystal's structure and ground state.", "The gap of a halide in r²SCAN+rVV10 is typically 25 to 35% too narrow, by our tests.", "With spin–orbit coupling a gap in r²SCAN+rVV10 is usually too narrow, so it needn't be nearer the real one than the gap without."], "caution": "Some of these results are doubtful; see the notes after them.", "values": {"refractive_index_at_long_wavelengths": 2.52, "electronic_permittivity": 6.35, "refractive_index_at_589_nm": 3.45, "abbe_number": null, "onset_of_direct_absorption_at_1_per_μm_eV": 2.13, "onset_above_band_gap_eV": 0.36, "onset_of_direct_absorption_at_10_per_μm_eV": 2.2, "direct_absorption_at_589_nm_per_μm": 0, "efficiency_of_an_ideal_solar_cell_0.5_μm_thick_by_direct_absorption_percent": 15.9}, "structure": {"cell": {"a": 11.683}, "sites": [["Cs", "8c", 0.25, 0.25, 0.25], ["Te", "4a", 0, 0, 0], ["I", "24e", 0.252, 0, 0]], "relaxed_in": "r²SCAN+rVV10", "starting_structure": "a calculated one from the Materials Project"}, "measured": ["The measured optical gap is about 1.59 eV, the onset of absorption, at an unstated temperature, by diffuse reflectance, on a powder, taken here to be of the form with space group Fm-3m (Maughan et al., Journal of the American Chemical Society, 2016).", "A measured optical gap includes the effect of vibrations, which usually narrow it, by as much as 1 eV in the widest gaps. The exciton's binding lowers it too, and only some calculations include that. It can lie above a calculated one where the gap is indirect or forbidden, or where it is read from a Tauc plot, which depends on the kind of transition that is assumed."], "ground_state": {"method": "r²SCAN+rVV10", "program": "dft", "energy_above_hull_meV_per_atom": 0, "magnetic_order": "none"}, "notes_on_the_results": {"notes": ["Every transition is moved up by 0.33 eV, which makes the least direct gap 2.13 eV, as in HSE06. The band gap in HSE06 is 1.77 eV, and without phonons nothing is absorbed between the two.", "The transition across r²SCAN+rVV10's least direct gap, at L, is allowed: its Kane energy 2|p|²/m is 4.87 eV, as a mean over polarisations. That is summed over the 3 transitions within about 0.03 eV of the lowest.", "Up to 9 eV, the mean ε₂, smoothed, has peaks of 8.6 at 2.6 eV, 8.1 at 3.0 eV, 10 at 3.5 eV and 6.6 at 7.0 eV.", "The index rises by 0.4039 from 656 to 486 nm, for an Abbe number of 6.1, which doesn't count, since the crystal absorbs at or near those wavelengths.", "Sunlight (AM1.5G) offers 20.4 mA/cm² above the band gap of 1.77 eV, of which a film 500 nm thick on a mirror, with no reflection at its front, absorbs 11.8 by direct transitions. With only the radiative loss of a perfect absorber with that gap, a film's efficiency would be 15.9%. With so indirect a gap a real film also absorbs with a phonon's help, as silicon does, and could be far more efficient.", "Spin–orbit coupling, which is left out, narrows the least direct gap by 0.29 eV, and may move the onsets by as much. The absorption at 589 nm could then be much stronger."]}, "run_times": {"this_property": ["HSE06 single point with band energies (9 atoms, 4×4×4 k-mesh, bands at 1 k-point): 51 s on 16 vCPUs (Intel Xeon).", "r²SCAN+rVV10 single point with independent-particle optics, 2 runs (9 atoms, 4×4×4 k-mesh): 22 s (1 k-point for the optics, 21 empty bands) and 3.5 min (66 empty bands) on 4 vCPUs (Intel Xeon).", "Together these used 29 vCPU-minutes."]}}